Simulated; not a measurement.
{"formula": "SrZr3O4F6", "space_group": "Fm-3m", "property": "large polarons", "method": {"name": "r²SCAN, by Fröhlich's model and Feynman's solution of it, from the band masses, the Born charges and the vibrations at Γ", "program": "dft", "known_error": "In our tests on six simple semiconductors and halides, the electrons' coupling lay within 20% of the value that follows from measurements in five (listed by Devreese, arXiv:cond-mat/0004497) and was half of it in CuCl (whose measured phonon we took from memory), and holes, edges of d or f bands and compounds of Pb, Bi or Po weren't tested."}, "notes": ["Masses are in electron masses, at the polar phonons' energy from each band edge, and α is the Fröhlich coupling. The model leaves out short-range forces, which can trap a carrier whatever its α.", "The remaining notes are on the crystal's structure and ground state.", "The gap in r²SCAN is typically 20 to 30% too narrow, by our tests."], "caution": "Some of these results are doubtful; see the notes after them.", "structure": {"cell": {"a": 10.927}, "sites": [["Sr", "8c", 0.25, 0.25, 0.25], ["Zr", "24e", 0.278, 0, 0], ["O", "32f", 0.3839, 0.3839, 0.3839], ["F", "48h", 0, 0.1646, 0.1646]], "relaxed_in": "r²SCAN", "starting_structure": "a guess, made by putting other elements into another crystal's structure, and relaxing or resizing it with learned potentials"}, "values": {"electron_frohlich_coupling": 17.0, "electron_polaron_binding_meV": null, "electron_polaron_mass_m_e": null, "hole_frohlich_coupling": 23.8, "hole_polaron_binding_meV": null, "hole_polaron_mass_m_e": null, "mean_longitudinal_polar_phonon_meV": 62}, "ground_state": {"method": "r²SCAN", "program": "dft", "energy_above_hull_meV_per_atom": 0, "magnetic_order": "none"}, "notes_on_the_results": {"notes": ["ε∞ is 3.45 and ε₀ is 16.8, and 1/ε∞ − 1/ε₀, as a mean over directions, is 0.230. The longitudinal polar modes that screen most lie between 30 and 82 meV.", "Electrons, at X: the conductivity mass is 21, and α uses ⟨√m⟩² = 23. Summed over the polar modes, α is 16.96, and with a mean phonon of 62 meV the length √(ħ/2mω) is 1.6 Å. The polaron is bound by 2060 meV, and its mass is 34000. The polaron's binding and mass count as no value, since so strongly coupled a carrier may well trap itself and hop, which a large polaron's model doesn't describe.", "Holes, at W: the conductivity mass is 36, and α uses ⟨√m⟩² = 46. Summed over the polar modes, α is 23.79, and with a mean phonon of 62 meV the length √(ħ/2mω) is 1.2 Å. The polaron is bound by 3870 meV, and its mass is 620000. With the band's anisotropy, the coupling is taken to add to the polaron's mass as α = 30.98 would in a round band. By direction and band, the masses run from about 22 to 290 or more, so one mass stands for them only roughly. The polaron's binding and mass count as no value, since so strongly coupled a carrier may well trap itself and hop, which a large polaron's model doesn't describe."]}, "run_times": {"this_property": ["r²SCAN DFPT Γ-point phonons, permittivity and Born charges with their ground state (28 atoms, 3×3×3 k-mesh, further k-points of its own for the field's response): 40 s on 16 vCPUs (Intel Xeon).", "r²SCAN single point with band energies, 2 runs (28 atoms, 3×3×3 k-mesh): 13 s (bands at 56 k-points) and 16 s (bands at 49 k-points) on 16 vCPUs (Intel Xeon).", "Together these used 18 vCPU-minutes."]}}